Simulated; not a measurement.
{"material": "amorphous Si₀.₇Al₀.₃O₁.₈₅ on monolayer MoS₂", "family": "amorphous insulators on monolayer channels", "design": {"channel": "MoS2", "host": "Si", "guest": "Al", "share": 0.3, "nitrogen": 0}, "what": "one periodic stack of amorphous Si₀.₇Al₀.₃O₁.₈₅ and monolayer MoS₂, with two interfaces", "formula": "Al14Mo12H8O89S24Si32", "method": "A stack is periodic, with one perfect trigonal prismatic sheet of 12 formula units between the two faces of a film of the insulator. The film was melted and quenched alone by the learned potential PET-MAD, with every mass set to 25 u, and four hydrogens on each face, which extra anions balance (two H₂O in an oxide). Restraints kept it within 21 Å, the anions apart, and each hydrogen on an anion near its face. That potential, with D3's dispersion, laid the sheet on the film and set the stack's height. Then r²SCAN+rVV10 relaxed its atoms for up to about eight steps at Γ, and r²SCAN at one other k-point lined up the sheet and the film's middle by the potentials at their atoms. The insulator's edges are medians over 6 cells of the glass alone, which PET-MAD quenched and r²SCAN relaxed. They are from PBE0 with 1/ε∞ of exact exchange, in one snapshot of PET-MAD's zero-point and 300 K vibrations. The sheet is cut from the 2H crystal, as r²SCAN+rVV10 relaxes that. Its edges are the free sheet's in HSE06, each moved as spin–orbit coupling moves r²SCAN's. The code is our DFT code, but for the crystal, the spin–orbit shifts and the glass's ε∞, which are VASP's.", "check_against_measurements": {"summary": "This method failed its check, against 20 barriers for holes by photoemission on MoS₂ and WS₂ of one or more layers. A change of insulator was 1.31 eV off (root mean square), where 0.5 was allowed and predicting no change gives 1.28. The values were 1.0 eV off, and the worst, one each of TiO₂ and ZnO, 2.5 eV. Three changes of channel on silica were 0.95 eV off, against 0.57. Six conduction edges by internal photoemission were from 0.4 eV too low to 1.4 eV too high. These figures are from before hydrogen was tethered to the anions in the melt. The channel's gap, which the barrier for electrons subtracts, is unchecked, as are the density, the permittivity and the bonds.", "properties": {}}, "caveats": ["The barriers rest on the dipoles of the film's faces, which the potential and the assumed amount of hydrogen set, and the standard errors leave that out. The potential feels no long-range field, and nothing keeps a film unpolarised. So a stack's barriers are for the film's middle, between faces whose own can differ by 2 eV. An insulator that is grown on a sheet may meet it quite differently, and its screening of the sheet's gap isn't included.", "A stack has a gap if r²SCAN gives it over 0.3 eV at its one k-point. The others are averaged in, and the mean is unsound if they are the majority.", "By our own rule, a cell is partly crystallised if its cations' strongest Bragg peak is over half a perfect crystal's. Glassy ones have 0.15 to 0.4 of it, and some lie between.", "The hybrid's gaps of these glasses can miss those of real films by about 2 eV either way. Silica's is 9.9 eV against a measured 8.9 (Afanas'ev and Stesmans, 2000).", "The quick quench leaves defects in some films, such as molecules of water, or silicon with under four anions."], "against_photoemission": "This very pair wasn't compared. In the check's SiO₂ on monolayer MoS₂, the insulator's conduction edge over the channel's valence edge is 1.41 eV above one group's measured value. In the check's SiO₂ on multilayer MoS₂, the insulator's conduction edge over the channel's valence edge is 0.97 eV above one group's measured value. This design may miss by another amount.", "this_stack": {"electron_barrier_ev": 4.232, "hole_barrier_ev": 2.616, "r2scan_gap_at_one_k_point_ev": 2.072}, "mean_of_all_stacks": {"electron_barrier_ev": 3.076, "hole_barrier_ev": 3.774, "percent_with_a_gap": 93.75}, "partly_crystallised": false, "strongest_bragg_peak_of_the_cations": 0.182, "closest_pair_across_without_hydrogen": {"atoms": "S–Al", "angstrom": 2.88}, "hydrogens_on_no_anion": 0, "oxygens_with_two_or_more_hydrogens": 2, "silicons_with_under_four_anions": 0, "quench_ps": 13.8, "structure_from_learned_potential": {"lattice_angstrom": [[11.0, 0.0, 0.0], [-5.5, 9.526, 0.0], [0.0, 0.0, 27.925]], "sites_fractional": [["Mo", 0.1572, 0.6702, 0.0557], ["S", 0.8241, 0.3356, 0.0008], ["S", 0.8242, 0.3375, 0.112], ["Mo", 0.3232, 0.0033, 0.0559], ["S", 0.9914, 0.6703, 0.9999], ["S", 0.9911, 0.6706, 0.1115], ["Mo", 0.1573, 0.1694, 0.057], ["S", 0.8249, 0.8374, 0.0009], ["S", 0.8269, 0.8367, 0.111], ["Mo", 0.3242, 0.5026, 0.0569], ["S", 0.9917, 0.17, 0.0011], ["S", 0.9911, 0.1707, 0.1127], ["Mo", 0.489, 0.8363, 0.0567], ["S", 0.1582, 0.5026, 0.0008], ["S", 0.1578, 0.5045, 0.1119], ["Mo", 0.491, 0.3356, 0.0567], ["S", 0.1579, 0.0047, 0.0003], ["S", 0.1576, 0.0029, 0.1122], ["Mo", 0.658, 0.6687, 0.0564], ["S", 0.3241, 0.3356, 0.002], ["S", 0.3246, 0.3363, 0.1127], ["Mo", 0.8255, 0.0047, 0.0569], ["S", 0.4909, 0.6702, 0.0012], ["S", 0.4919, 0.6704, 0.1123], ["Mo", 0.6564, 0.1706, 0.057], ["S", 0.3241, 0.837, 0.0002], ["S", 0.3217, 0.8371, 0.1112], ["Mo", 0.8247, 0.5035, 0.0559], ["S", 0.4908, 0.1701, 0.0008], ["S", 0.4896, 0.169, 0.1125], ["Mo", 0.9932, 0.8372, 0.0558], ["S", 0.657, 0.5022, 0.0006], ["S", 0.6582, 0.5021, 0.1117], ["Mo", 0.9915, 0.3364, 0.0565], ["S", 0.6573, 0.0047, 0.0021], ["S", 0.6569, 0.0038, 0.1125], ["Al", 0.3788, 0.808, 0.6135], ["Si", 0.8203, 0.8577, 0.6722], ["Si", 0.0583, 0.8126, 0.2665], ["O", 0.1165, 0.0344, 0.399], ["Al", 0.3127, 0.5222, 0.2912], ["Si", 0.581, 0.5215, 0.4455], ["Si", 0.793, 0.4965, 0.4949], ["O", 0.2027, 0.8223, 0.247], ["O", 0.1863, 0.3468, 0.5415], ["O", 0.9791, 0.8906, 0.6551], ["O", 0.609, 0.6403, 0.9007], ["O", 0.7368, 0.7617, 0.2786], ["Si", 0.5637, 0.932, 0.535], ["Si", 0.1231, 0.2093, 0.7752], ["Si", 0.6435, 0.1208, 0.7709], ["O", 0.4109, 0.8566, 0.3924], ["O", 0.0739, 0.3052, 0.743], ["O", 0.5288, 0.4602, 0.8277], ["O", 0.9952, 0.87, 0.2254], ["Si", 0.8212, 0.239, 0.5245], ["O", 0.9959, 0.7466, 0.4067], ["Al", 0.7828, 0.0739, 0.2425], ["O", 0.8246, 0.988, 0.7001], ["O", 0.9533, 0.5022, 0.7846], ["O", 0.253, 0.6577, 0.7105], ["O", 0.6809, 0.451, 0.4494], ["O", 0.8136, 0.2173, 0.7587], ["O", 0.1871, 0.1504, 0.7358], ["O", 0.2448, 0.2983, 0.8136], ["O", 0.5078, 0.6915, 0.7335], ["O", 0.595, 0.7875, 0.3544], ["Al", 0.8231, 0.8291, 0.2138], ["Al", 0.5144, 0.1393, 0.5742], ["O", 0.3965, 0.2053, 0.8614], ["O", 0.432, 0.6787, 0.6446], ["Si", 0.4716, 0.0638, 0.676], ["O", 0.5197, 0.5451, 0.5885], ["O", 0.6993, 0.6844, 0.4386], ["O", 0.0997, 0.9059, 0.3152], ["O", 0.9414, 0.9691, 0.4702], ["Si", 0.0725, 0.7484, 0.4561], ["O", 0.3171, 0.0455, 0.7863], ["O", 0.972, 0.081, 0.5559], ["O", 0.1487, 0.1679, 0.2322], ["O", 0.8099, 0.3607, 0.4999], ["Si", 0.0526, 0.2459, 0.574], ["Si", 0.1261, 0.6207, 0.6719], ["O", 0.9729, 0.0886, 0.7947], ["O", 0.608, 0.7354, 0.827], ["O", 0.1403, 0.9059, 0.4776], ["O", 0.4706, 0.5716, 0.2644], ["Si", 0.3138, 0.7692, 0.2527], ["Si", 0.4439, 0.7775, 0.3511], ["O", 0.3193, 0.0474, 0.6903], ["O", 0.7996, 0.9667, 0.2025], ["O", 0.8088, 0.6295, 0.84], ["O", 0.8687, 0.161, 0.486], ["O", 0.9428, 0.6548, 0.2795], ["O", 0.2062, 0.3516, 0.3014], ["Al", 0.8244, 0.7044, 0.3962], ["O", 0.7041, 0.7943, 0.6305], ["O", 0.4327, 0.9494, 0.5688], ["O", 0.2202, 0.4004, 0.4342], ["Si", 0.6549, 0.61, 0.8465], ["O", 0.3332, 0.3958, 0.8956], ["O", 0.549, 0.1739, 0.6347], ["O", 0.4654, 0.4581, 0.4915], ["O", 0.1401, 0.696, 0.8537], ["O", 0.6841, 0.6612, 0.1991], ["O", 0.4118, 0.823, 0.3004], ["O", 0.4179, 0.8253, 0.2067], ["O", 0.6668, 0.4903, 0.2688], ["O", 0.816, 0.7408, 0.7126], ["O", 0.0904, 0.8775, 0.7408], ["O", 0.7268, 0.1883, 0.2257], ["Si", 0.6242, 0.6034, 0.252], ["Si", 0.98, 0.789, 0.6984], ["O", 0.4781, 0.8966, 0.4845], ["O", 0.031, 0.4452, 0.6841], ["O", 0.722, 0.5267, 0.5392], ["O", 0.4771, 0.2592, 0.5517], ["Al", 0.5423, 0.4361, 0.5488], ["O", 0.8292, 0.3988, 0.3043], ["Si", 0.8008, 0.5276, 0.3046], ["Si", 0.4114, 0.0839, 0.8338], ["Si", 0.3763, 0.6185, 0.6985], ["O", 0.4474, 0.9118, 0.6647], ["Si", 0.3099, 0.7833, 0.8519], ["O", 0.9123, 0.484, 0.8896], ["O", 0.5028, 0.7834, 0.5709], ["Al", 0.2649, 0.343, 0.488], ["O", 0.6583, 0.9768, 0.7772], ["Al", 0.5297, 0.7941, 0.7809], ["O", 0.6572, 0.1185, 0.5428], ["O", 0.7455, 0.9967, 0.2996], ["Si", 0.5584, 0.7535, 0.8846], ["O", 0.0879, 0.2517, 0.6302], ["Si", 0.0376, 0.9787, 0.3498], ["O", 0.562, 0.1242, 0.7256], ["O", 0.9507, 0.6268, 0.4881], ["O", 0.7078, 0.9205, 0.5227], ["Si", 0.2314, 0.0302, 0.7374], ["Si", 0.3502, 0.5233, 0.4077], ["Si", 0.376, 0.3388, 0.8491], ["Si", 0.8709, 0.0244, 0.5086], ["O", 0.2186, 0.1717, 0.4788], ["O", 0.9928, 0.473, 0.2177], ["Si", 0.0877, 0.2125, 0.2776], ["O", 0.3807, 0.7902, 0.801], ["Al", 0.1341, 0.3506, 0.6797], ["O", 0.2303, 0.5986, 0.2582], ["O", 0.0106, 0.6653, 0.6847], ["Si", 0.108, 0.0254, 0.4579], ["Si", 0.7355, 0.8618, 0.3226], ["Si", 0.5525, 0.6928, 0.6061], ["O", 0.3377, 0.5965, 0.3535], ["O", 0.1978, 0.6811, 0.6212], ["O", 0.3076, 0.4529, 0.694], ["O", 0.3975, 0.724, 0.8868], ["O", 0.7636, 0.5758, 0.3532], ["O", 0.9553, 0.2312, 0.2606], ["O", 0.206, 0.7223, 0.4535], ["O", 0.8612, 0.8676, 0.3593], ["O", 0.3624, 0.9473, 0.8676], ["Al", 0.9645, 0.3897, 0.7459], ["Si", 0.3723, 0.7874, 0.4464], ["Al", 0.8389, 0.0592, 0.7554], ["O", 0.472, 0.4827, 0.4001], ["O", 0.4084, 0.6619, 0.4413], ["O", 0.5776, 0.1463, 0.8187], ["Al", 0.8606, 0.3278, 0.2549], ["O", 0.0264, 0.0946, 0.319], ["O", 0.929, 0.2902, 0.5691], ["O", 0.6702, 0.9126, 0.8986], ["Al", 0.9612, 0.5993, 0.8335], ["H", 0.0086, 0.4468, 0.1862], ["H", 0.4883, 0.7977, 0.2046], ["H", 0.1008, 0.0696, 0.223], ["H", 0.0897, 0.5265, 0.2342], ["H", 0.6497, 0.9583, 0.9244], ["H", 0.9882, 0.5154, 0.9126], ["H", 0.8263, 0.4511, 0.9075], ["H", 0.3989, 0.4332, 0.9217]]}, "structure_after_r2scan": {"lattice_angstrom": [[11.0, 0.0, 0.0], [-5.5, 9.526, 0.0], [0.0, 0.0, 27.925]], "sites_fractional": [["Mo", 0.1438, 0.6681, 0.056], ["S", 0.8099, 0.3338, 0.0008], ["S", 0.8107, 0.3352, 0.1126], ["Mo", 0.3106, 0.0016, 0.0563], ["S", 0.9774, 0.6679, 0.0], ["S", 0.9777, 0.6683, 0.1123], ["Mo", 0.1432, 0.1676, 0.0572], ["S", 0.8108, 0.8349, 0.0008], ["S", 0.8131, 0.8346, 0.1116], ["Mo", 0.3112, 0.5012, 0.057], ["S", 0.9772, 0.1674, 0.0009], ["S", 0.9766, 0.1679, 0.1133], ["Mo", 0.4765, 0.8343, 0.0569], ["S", 0.1441, 0.5004, 0.0005], ["S", 0.1442, 0.5019, 0.1123], ["Mo", 0.4775, 0.3339, 0.0572], ["S", 0.1447, 0.0028, 0.0005], ["S", 0.1442, 0.0008, 0.1126], ["Mo", 0.6445, 0.6671, 0.0567], ["S", 0.3103, 0.3336, 0.0022], ["S", 0.3107, 0.3344, 0.1133], ["Mo", 0.811, 0.0018, 0.0571], ["S", 0.4779, 0.6681, 0.0011], ["S", 0.4784, 0.668, 0.1128], ["Mo", 0.6432, 0.1681, 0.0572], ["S", 0.3109, 0.8349, 0.0003], ["S", 0.3087, 0.8345, 0.1119], ["Mo", 0.8108, 0.5014, 0.0563], ["S", 0.4777, 0.1685, 0.0008], ["S", 0.4764, 0.1669, 0.1132], ["Mo", 0.9787, 0.8349, 0.056], ["S", 0.6433, 0.5, 0.0007], ["S", 0.6447, 0.5003, 0.1125], ["Mo", 0.9771, 0.3339, 0.0566], ["S", 0.6434, 0.0024, 0.0019], ["S", 0.6434, 0.0011, 0.1131], ["Al", 0.386, 0.8087, 0.6139], ["Si", 0.83, 0.8583, 0.6709], ["Si", 0.0561, 0.8117, 0.2659], ["O", 0.1192, 0.0363, 0.3981], ["Al", 0.3111, 0.5229, 0.2917], ["Si", 0.5824, 0.522, 0.4455], ["Si", 0.7947, 0.4976, 0.4949], ["O", 0.1999, 0.8203, 0.2464], ["O", 0.1892, 0.3467, 0.5418], ["O", 0.9887, 0.8906, 0.6543], ["O", 0.6136, 0.6411, 0.9004], ["O", 0.7374, 0.7639, 0.2793], ["Si", 0.5671, 0.9331, 0.5349], ["Si", 0.1289, 0.2087, 0.7758], ["Si", 0.6504, 0.1202, 0.7699], ["O", 0.4124, 0.858, 0.3928], ["O", 0.0821, 0.3065, 0.7435], ["O", 0.5352, 0.463, 0.8271], ["O", 0.9943, 0.8716, 0.2252], ["Si", 0.8243, 0.2404, 0.5247], ["O", 0.9968, 0.7474, 0.4066], ["Al", 0.7824, 0.0767, 0.2435], ["O", 0.8341, 0.9885, 0.6989], ["O", 0.9604, 0.502, 0.7847], ["O", 0.2611, 0.6558, 0.7107], ["O", 0.6813, 0.4502, 0.4498], ["O", 0.8208, 0.2166, 0.758], ["O", 0.1946, 0.1512, 0.7365], ["O", 0.2495, 0.2967, 0.8148], ["O", 0.5118, 0.6838, 0.7347], ["O", 0.5941, 0.7869, 0.3545], ["Al", 0.8218, 0.8318, 0.2148], ["Al", 0.519, 0.1398, 0.5741], ["O", 0.407, 0.2075, 0.8605], ["O", 0.4435, 0.6819, 0.6455], ["Si", 0.4767, 0.0645, 0.6759], ["O", 0.5232, 0.5451, 0.5884], ["O", 0.7012, 0.6849, 0.4392], ["O", 0.0981, 0.9033, 0.315], ["O", 0.9431, 0.971, 0.4688], ["Si", 0.0735, 0.7494, 0.4559], ["O", 0.3241, 0.044, 0.7861], ["O", 0.9741, 0.0807, 0.5551], ["O", 0.1443, 0.1709, 0.2305], ["O", 0.8123, 0.3624, 0.5008], ["Si", 0.0548, 0.2447, 0.5739], ["Si", 0.134, 0.6194, 0.6721], ["O", 0.9777, 0.0876, 0.7944], ["O", 0.6169, 0.7389, 0.8269], ["O", 0.1404, 0.9068, 0.4773], ["O", 0.4698, 0.5767, 0.2648], ["Si", 0.3113, 0.7677, 0.2528], ["Si", 0.4434, 0.7779, 0.3512], ["O", 0.3246, 0.0478, 0.6902], ["O", 0.7999, 0.9702, 0.2034], ["O", 0.8156, 0.6311, 0.8401], ["O", 0.8723, 0.1638, 0.4859], ["O", 0.9386, 0.6545, 0.2786], ["O", 0.2084, 0.3515, 0.3015], ["Al", 0.8256, 0.7071, 0.3962], ["O", 0.7138, 0.7947, 0.6291], ["O", 0.4375, 0.9499, 0.5696], ["O", 0.2217, 0.4018, 0.4347], ["Si", 0.662, 0.6122, 0.8463], ["O", 0.3444, 0.3965, 0.8963], ["O", 0.5538, 0.1744, 0.6345], ["O", 0.4667, 0.458, 0.4916], ["O", 0.147, 0.6981, 0.8527], ["O", 0.6829, 0.6645, 0.1998], ["O", 0.4089, 0.8224, 0.3008], ["O", 0.416, 0.8224, 0.207], ["O", 0.6632, 0.4914, 0.2695], ["O", 0.8234, 0.7406, 0.7113], ["O", 0.0957, 0.8781, 0.7408], ["O", 0.7258, 0.1904, 0.2268], ["Si", 0.6229, 0.606, 0.2527], ["Si", 0.9878, 0.7889, 0.6979], ["O", 0.479, 0.8975, 0.4849], ["O", 0.0377, 0.4442, 0.6843], ["O", 0.7242, 0.528, 0.5393], ["O", 0.4813, 0.2591, 0.5515], ["Al", 0.5442, 0.4355, 0.5484], ["O", 0.8268, 0.4001, 0.3053], ["Si", 0.7981, 0.5287, 0.3049], ["Si", 0.4198, 0.0844, 0.8333], ["Si", 0.3833, 0.6152, 0.6983], ["O", 0.453, 0.9123, 0.6652], ["Si", 0.3169, 0.7847, 0.8513], ["O", 0.9212, 0.483, 0.8887], ["O", 0.5099, 0.7856, 0.5713], ["Al", 0.2666, 0.3434, 0.4879], ["O", 0.6644, 0.9754, 0.7751], ["Al", 0.5361, 0.7932, 0.7802], ["O", 0.661, 0.1193, 0.5429], ["O", 0.7446, 0.9981, 0.3002], ["Si", 0.5643, 0.7552, 0.8843], ["O", 0.0884, 0.2474, 0.6303], ["Si", 0.0381, 0.9789, 0.3491], ["O", 0.5688, 0.1261, 0.725], ["O", 0.9522, 0.6277, 0.488], ["O", 0.7106, 0.9218, 0.5217], ["Si", 0.2375, 0.0299, 0.7376], ["Si", 0.3513, 0.525, 0.4081], ["Si", 0.3843, 0.3399, 0.849], ["Si", 0.8735, 0.0257, 0.5076], ["O", 0.2205, 0.1727, 0.4781], ["O", 0.9896, 0.4736, 0.2179], ["Si", 0.0875, 0.2145, 0.2774], ["O", 0.3894, 0.7929, 0.8006], ["Al", 0.1386, 0.3475, 0.6796], ["O", 0.2269, 0.5972, 0.2588], ["O", 0.0208, 0.6666, 0.6852], ["Si", 0.1097, 0.0267, 0.4568], ["Si", 0.7358, 0.864, 0.3233], ["Si", 0.5601, 0.6942, 0.6058], ["O", 0.3371, 0.5971, 0.3542], ["O", 0.2061, 0.6786, 0.6214], ["O", 0.3129, 0.4499, 0.6923], ["O", 0.403, 0.7236, 0.8861], ["O", 0.7629, 0.5787, 0.3535], ["O", 0.9546, 0.2344, 0.2623], ["O", 0.2073, 0.7234, 0.4536], ["O", 0.862, 0.8699, 0.3598], ["O", 0.3705, 0.9485, 0.8675], ["Al", 0.971, 0.3896, 0.746], ["Si", 0.3737, 0.7886, 0.4466], ["Al", 0.8457, 0.0584, 0.7542], ["O", 0.4739, 0.4854, 0.4001], ["O", 0.41, 0.6631, 0.442], ["O", 0.5859, 0.1453, 0.8181], ["Al", 0.8593, 0.3297, 0.2561], ["O", 0.0269, 0.0932, 0.3175], ["O", 0.932, 0.2902, 0.5693], ["O", 0.6748, 0.9136, 0.8991], ["Al", 0.9675, 0.6, 0.8335], ["H", 0.0047, 0.4448, 0.1867], ["H", 0.4883, 0.7973, 0.2064], ["H", 0.099, 0.0716, 0.2228], ["H", 0.0868, 0.5266, 0.2342], ["H", 0.6517, 0.9607, 0.9237], ["H", 0.0, 0.5043, 0.9095], ["H", 0.8375, 0.4452, 0.9082], ["H", 0.4188, 0.4504, 0.9186]]}, "definitions": "The barrier for holes is the channel's valence edge less the insulator's, and that for electrons is the insulator's conduction edge less the channel's. By our own rule, the glass's valence edge passes over one filled level for every 20 anions, which in oxides usually puts it 0.2 to 0.7 eV under the highest, and with nitrogen can put it further. Its conduction edge passes over up to as many empty levels that are spread over fewer than ten atoms.", "run_times": ["r²SCAN and HSE06 on the channel in our DFT code, 2 runs (3 to 12 atoms): 8 to 30 s each on 16 vCPUs (AMD EPYC, Intel Xeon).", "melt, quench and vibrations of the glass with PET-MAD, 6 runs (114 atoms): 998 to 3,211 s each on 4 vCPUs (AMD EPYC, Intel Xeon).", "r²SCAN relaxation of the glass in our DFT code, 6 runs (114 atoms): 89 to 119 s each on 16 vCPUs (AMD EPYC).", "levels of the glass in our DFT code, once with HSE06 and twice with dielectric-dependent PBE0, 6 runs (114 atoms): 182 to 553 s each on 16 vCPUs (AMD EPYC).", "melt and quench of the film with PET-MAD, 16 runs (143 atoms): 2,276 to 3,042 s each on 4 vCPUs (AMD EPYC).", "relaxation of the sheet on the film with PET-MAD and D3, 16 runs (179 atoms): 385 to 2,686 s each on 4 vCPUs (AMD EPYC).", "r²SCAN+rVV10 relaxation of the stack in our DFT code, 16 runs (179 atoms): 62 to 176 s each on 16 vCPUs (AMD EPYC, Intel Xeon)."]}